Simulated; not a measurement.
{"formula": "RbNaCo2Cl8", "space_group": "P1", "property": "magnetic ground state among collinear orders", "method": {"name": "r²SCAN+U+rVV10 (U = 2.3 eV on Co)", "program": "dft", "known_error": "On oxides and halides with a U in our tests, it told rightly whether a magnet has a net moment or is an antiferromagnet in 158 of 184, missed measured ordered moments by 0.3 μB on average, and gave an order to 10 of 11 that really have none. Its competing phases and elements may have used any of our builds. Put on one zero, their energies agreed within 0.13 meV per atom in nine of ten, but about one magnetic run in fifty ended in another state."}, "notes": ["The moments are spins alone, and a site's is that within a sphere whose radius is about 0.4 of its atom's shortest bond.", "A label such as Co1 counts that element's sites, in the structure's order.", "In our tests on five chlorides and bromides, the gap in r²SCAN with a U was up to 1.5 eV too narrow.", "With a U, an order of the d orbitals can distort a crystal far more than it really does."], "caution": "Some of these results are doubtful; see the notes after them.", "values": {"magnetic_order": "antiferromagnetic", "kind_of_order_is_decided_in_this_method": true, "net_moment_μB_per_formula_unit": 0.0, "site_moments_μB": {"Co1": [2.85, -2.85], "Co2": [2.85, -2.85], "Cl3": [0.18, -0.18], "Cl6": [0.18, -0.18], "Cl4": [0.16, -0.16], "Cl5": [0.17, -0.17], "Cl1": [0.16, -0.16], "Cl8": [0.16, -0.16], "Cl7": [0.16, -0.16], "Cl2": [0.16, -0.16]}, "list_of_orders": [{"order": "the ground state's order (spins opposed in none of the Co1–Co2 pairs at 5.68 Å, all at 5.75 Å, none at 5.77 Å and none at 5.83 Å)", "energy_meV_per_magnetic_atom": -4.1}, {"order": "spins opposed in none of the Co1–Co2 pairs at 5.68 Å, all at 5.75 Å, none at 5.77 Å and all at 5.83 Å", "energy_meV_per_magnetic_atom": -3.6}, {"order": "spins opposed in all of the Co1–Co2 pairs at 5.68 Å, none at 5.75 Å, all at 5.77 Å and none at 5.83 Å", "energy_meV_per_magnetic_atom": -3.4}, {"order": "spins opposed in none of the Co1–Co2 pairs at 5.68 Å, all at 5.75 Å, all at 5.77 Å and none at 5.83 Å", "energy_meV_per_magnetic_atom": -3.0}, {"order": "parallel spins", "energy_meV_per_magnetic_atom": 0}]}, "structure": {"cell": {"a": 6.306, "b": 6.385, "c": 9.645, "alpha": 90.7, "beta": 108.16, "gamma": 119.52}, "sites": [["Rb", "1a", 0, 0, 0], ["Na", "1a", 0.0004, 0.5114, 0.5002], ["Co", "1a", 0.493, 0.7469, 0.2457], ["Co", "1a", 0.4981, 0.2508, 0.7554], ["Cl", "1a", 0.1134, 0.2092, 0.6748], ["Cl", "1a", 0.2288, 0.4315, 0.3171], ["Cl", "1a", 0.3179, 0.6585, 0.0038], ["Cl", "1a", 0.4764, 0.9122, 0.6869], ["Cl", "1a", 0.5333, 0.0885, 0.3273], ["Cl", "1a", 0.648, 0.3152, 0.9973], ["Cl", "1a", 0.7576, 0.5659, 0.6817], ["Cl", "1a", 0.883, 0.7998, 0.3154]], "relaxed_in": "r²SCAN+U+rVV10 (U = 2.3 eV on Co)", "starting_structure": "a calculated one from the Alexandria database"}, "ground_state": {"method": "r²SCAN+U+rVV10", "program": "dft", "energy_above_hull_meV_per_atom": 84}, "notes_on_the_results": {"notes": ["By their coarse meshes of k-points, the list's energies can be several meV off.", "The crystal's relaxation began in space group R-3 with 12 atoms in the primitive cell, and didn't keep that symmetry.", "Spins are parallel out to 5.68 Å, and opposed in all of the Co1–Co2 pairs at 5.75 Å and in none at 5.77 Å. The spins form alternating (0 1 −1) layers, 5.1 Å apart.", "This is the lowest state found from 17 collinear starts. The list's distances and energies, per Co, are from rougher runs with fewer k-points, on the structure relaxed from parallel spins. With the two compared states relaxed and with the full k-points, this state lies 4.2 meV per Co below parallel spins. The list leaves out further states, from −2.9 up.", "The electrons with a U may settle in several states, and this is the lowest that a search found in this cell. The orbitals with a U have less symmetry than the starting structure, and the atoms were free to follow. A run that starts from free atoms' orbitals, with high parallel spins, ends instead in a metal. That lies 51 meV per atom above the lowest state that a search of the orbitals finds, with both on a starting guess that a learned potential had relaxed and DFT hadn't."]}}